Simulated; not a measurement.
{"formula": "Y2NiIrSi4", "space_group": "Amm2", "property": "optical response and colour of a metal", "method": {"name": "r²SCAN", "program": "dft", "known_error": "In our tests on 21 metals, its reflectance near 633 nm missed the measured one by 4 percentage points in the median, but by 19 to 28 in copper, TiN and AuAl₂, and in an earlier test by 38 in VN."}, "notes": ["The spectrum is that of independent particles, without local fields or spin–orbit coupling. The free electrons' damping isn't calculated, but taken as 0.1 eV. The transitions between bands are smeared by 0.1 eV, and their lifetimes, which would smooth peaks and dips, are left out.", "A reflectance is a flat surface's at normal incidence, and the colour is that of its mirror reflection in daylight. They and ε are means over polarisations. The film is free-standing and has that mean ε, and the sunlight is AM1.5G. The sphere is far smaller than the wavelength, and a value for a range is a mean over photon energy. The dip is the lowest clear local minimum from 390 to 750 nm, and its place is only rough.", "The lowest plasmon is taken as the first energy at which ε₁ rises through zero with an ε₂ under 2, or under 5 if that zero is sharp. The strongest peak of energy loss can lie far higher. Over 8 eV ε₁ often grazes zero, so the plasmon can be many eV wide, and another zero could have counted. Its energy hasn't been tested against measurement."], "structure": {"cell": {"a": 4.039, "b": 4.068, "c": 16.578}, "sites": [["Y", "2a", 0, 0, 0], ["Y", "2b", 0.5, 0, 0.2108], ["Ni", "2a", 0, 0, 0.778], ["Ir", "2b", 0.5, 0, 0.4241], ["Si", "2a", 0, 0, 0.3474], ["Si", "2a", 0, 0, 0.6434], ["Si", "2b", 0.5, 0, 0.5654], ["Si", "2b", 0.5, 0, 0.8474]], "relaxed_in": "r²SCAN", "starting_structure": "a calculated one from the Open Quantum Materials Database"}, "values": {"unscreened_plasma_energy_of_free_electrons_eV": 4.59, "least_unscreened_plasma_energy_over_polarisations_eV": 2.62, "polarisation_of_plasmon_and_onset": "along a", "lowest_plasmon_eV": 17.44, "interband_onset_eV": null, "reflectance_percent": {"450 nm": 44, "550 nm": 50, "633 nm": 46, "650 nm": 46}, "permittivity_at_633_nm": {"ε1": 2.7, "ε2": 14}, "dip_in_reflectance": {"wavelength_nm": 650, "reflectance_percent": 46}, "interband_ε2": {"0.5 eV": 64, "0.75 eV": 36, "1 eV": 28, "1.25 eV": 19, "1.5 eV": 15, "2 eV": 15, "3 eV": 11, "5 eV": 8.5}, "colour_CIELAB": {"L*": 75, "a*": -4, "b*": 5, "C*": 6}, "sunlight_absorbed_by_an_opaque_piece_percent": 43, "daylight_through_a_10_nm_film_percent": 29, "width_of_hyperbolic_range_eV": 0.0, "absorption_of_a_small_sphere_in_water_um2_per_um3": {"400 to 700 nm": 18, "700 to 1350 nm": 7.4}, "mean_interband_ε2_from_800_to_2500_nm": 30}, "ground_state": {"method": "r²SCAN", "program": "dft", "energy_above_hull_meV_per_atom": 23, "magnetic_order": "none"}, "notes_on_the_results": {"notes": ["The free electrons' plasma energy is 4.59 eV (5.4 along a, 5.2 along b and 2.6 along c). The plasmon is given for light polarised along a, where the crystal conducts best. That polarisation's ε₁ first rises through zero at 2.94 eV, but with an ε₂ of 9.9 that is too damped to count as a plasmon. The lowest zero that is sharp, or has little loss, is the plasmon at 17.44 eV.", "For light polarised along a, the ε₂ of the transitions between bands is already over 1 at 0.3 eV, the lowest energy that is looked at, so no onset is given. A clear window, in which it stays under 1 just above the plasmon, is looked for only where the plasmon lies under 5 eV.", "At 633 nm, by axis, ε is −1.8 + 14i along a, 3.4 + 13i along b and 6.4 + 15i along c. Depending on the polarisation, it reflects 51% along a, 43% along b and 44% along c, a contrast of 8 points.", "The absorption of a small sphere of it in water has no strong, clear peak between 0.5 and 5 eV, but rises to 53 μm² per μm³ by 5 eV. The sphere's plasmon needs ε₁ near −3.5 and a small ε₂.", "From 3.91 eV to 6.73 eV, ε₁ is negative for one polarisation and positive for another, and that is the widest of several such stretches. But to count as hyperbolic it has to be larger in size than ε₂ in both, and no such range is 0.05 eV wide. Within that stretch it comes nearest at 5.29 eV, where ε is −0.50 + 7.8i along a, 1.4 + 8.3i along b and −1.6 + 8.8i along c."]}, "run_times": {"this_property": ["r²SCAN single point with independent-particle optics (8 atoms, 448 k-points, 224-point k-mesh for the optics, 99 bands, k·p interpolation between the k-points): 58 s on 4 vCPUs (AMD EPYC)."]}}